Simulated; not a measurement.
{"formula": "Ce2Th3O9", "space_group": "I-4m2", "property": "effective masses", "method": {"name": "r²SCAN+U without spin–orbit coupling or phonons, as the bare bands' conductivity masses, averaged over each edge's carriers at 300 K", "program": "The DFT code and BoltzTraP2 26.3.1"}, "notes": ["A carrier's mass is the harmonic mean over directions.", "The distance to the next band is the least at one k-point, among the states within 0.1 eV of the edge.", "The masses are averaged over magnetic domains.", "A density-of-states mass is that of one band with both spins which would hold as many carriers.", "The moments are held in their order, which a real crystal may have lost at 300 K. Another order, even of nearly the same energy, can halve or double a heavy mass.", "Values are capped at 50 mₑ. A heavier mass is only rough, and the interpolation's noise can make it far too light.", "These masses can depend strongly on the U, and with the same U two codes differed by a quarter in one of our tests. Real carriers in such a crystal may hop as small polarons, which are left out.", "In reality an actinide's 5f bands are much changed by spin–orbit coupling and by correlation, which are left out, so the figures for any edge that is made of them are only a rough guide.", "Coordinates of k are in the reciprocal axes of the conventional cell.", "The remaining notes are on the crystal's structure and ground state.", "In our tests on UO₂, CeO₂ and CeF₃, the gap in r²SCAN+U was about 1 to 3 eV too narrow (against the measured gaps in Chen and Kaltsoyannis, J. Phys. Chem. C 126, 11426, 2022; Lukens et al., Chemical Science, 2023; and Itoh et al., Journal of Luminescence, 2009).", "r²SCAN+U can choose the wrong magnetic order, or give one to a crystal that really has none."], "caution": "Some of these results are doubtful; see the notes after them.", "values": {"electron_mass_mₑ": 1.7, "electron_masses_by_direction_mₑ": {"in the ab plane": 1.1, "along c": 41}, "electron_density_of_states_mass_mₑ": 1.2, "effective_density_of_conduction_states_at_300_K_per_cm3": 3.3e+19, "conduction_bottom_at": "Γ", "distance_to_the_next_conduction_band_of_its_spin_eV": 0.97, "distance_to_the_conduction_bottom_of_the_other_spin_eV": 0.16, "hole_mass_mₑ": "over 50", "hole_masses_by_direction_mₑ": {"in the ab plane": "over 50", "along c": "over 50"}, "hole_density_of_states_mass_mₑ": 20, "effective_density_of_valence_states_at_300_K_per_cm3": 2.3e+21, "valence_top_at": "near k = (0.25, 0.25, 0.91)", "distance_to_the_next_valence_band_of_its_spin_eV": 0.12, "distance_to_the_valence_top_of_the_other_spin_eV": 2.74}, "structure": {"cell": {"a": 3.965, "c": 28.11}, "sites": [["Ce", "4e", 0, 0, 0.1951], ["Th", "2a", 0, 0, 0], ["Th", "4e", 0, 0, 0.4002], ["O", "2c", 0, 0.5, 0.25], ["O", "4f", 0, 0.5, 0.0469], ["O", "4f", 0, 0.5, 0.1449], ["O", "4f", 0, 0.5, 0.5529], ["O", "4f", 0, 0.5, 0.6548]], "relaxed_in": "r²SCAN+U (U = 1 eV on Ce)", "starting_structure": "a calculated one from the Alexandria database"}, "ground_state": {"method": "r²SCAN+U", "program": "dft", "energy_above_hull_meV_per_atom": 45, "magnetic_order": "ferromagnetic", "kind_of_order_is_decided_in_this_method": false}, "notes_on_the_results": {"notes": ["Holes, whose edge lies at a point near k = (0.25, 0.25, 0.91): 140 mₑ in the ab plane and 85000 along c, with a harmonic mean of 200. Their density-of-states mass, that of one band with both spins which would hold as many carriers as all their valleys do, is 20.4 mₑ. At the edge's own wavevector, the next band of its spin lies 0.19 eV lower. Among the states within 0.1 eV of the edge, that vertical distance falls to about 0.12 eV. The other spin's edge lies about 2.74 eV lower.", "HSE06 puts the valence top at Γ, so the holes' masses may differ from these.", "The gap of these bands, 0.63 eV, is well under HSE06's, 1.95, so their edges may be other states than the real ones, or have other shapes.", "The conduction band may be cerium's 4f, which r²SCAN misplaces.", "The remaining notes are on the crystal's structure and ground state.", "The magnetic order is undecided, since the lowest states are too close to rank with confidence."], "on_the_method": {"known_error": "We have no test on magnets or on bands as narrow as its holes', whose masses depend strongly on the functional and the U, and whose real carriers often hop as small polarons."}}, "run_times": {"this_property": ["r²SCAN+U single point with band energies, 6 runs (14 atoms, 192 k-points, spin-polarised): from 1.8 min to 3.5 min (both of those: bands at 320 k-points) on 16 vCPUs, summing to 17 min.", "BoltzTraP2, band interpolation and Boltzmann transport (14 atoms, 4 bands, 209 irreducible k-points): 6 s on 4 vCPUs (Intel Xeon).", "Together these used 4.5 vCPU-hours."]}}